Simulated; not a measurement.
{"formula": "Ba3Sc2UO9", "space_group": "P-3m1", "property": "spin–orbit splittings at the band edges", "method": {"name": "r²SCAN with spin–orbit coupling", "program": "dft", "known_error": "In our tests on 11 semiconductors with no atom heavier than tellurium, r²SCAN's split-off energies were typically 5% under the measured ones (in Carrier and Wei, arXiv:cond-mat/0403409), while its gaps are usually too narrow, and its spin splittings have had only one test against measurement (Sakano et al., arXiv:1205.3005)."}, "notes": ["The bands, and so the gap, were made self-consistent with spin–orbit coupling, with no atom moved.", "The crystal has an inversion, which with time reversal keeps every level twofold, so no band's spins are split.", "The remaining notes are on the crystal's structure and ground state.", "Where empty 5f levels set the gap, that in r²SCAN can be far narrower than a hybrid functional's, and we haven't tested it against measurement.", "With spin–orbit coupling a gap in r²SCAN is usually too narrow, so it needn't be nearer the real one than the gap without."], "structure": {"cell": {"a": 5.942, "c": 7.336}, "sites": [["Ba", "1a", 0, 0, 0], ["Ba", "2d", "1/3", "2/3", 0.314], ["Sc", "2d", "1/3", "2/3", 0.8486], ["U", "1b", 0, 0, 0.5], ["O", "3e", 0.5, 0, 0], ["O", "6i", 0.1647, 0.8353, 0.6643]], "relaxed_in": "r²SCAN", "starting_structure": "a calculated one, made by putting other elements into a structure from the Materials Project or the Crystallography Open Database and relaxing it with the learned potential PET-OMat"}, "values": {"r²SCAN_gap_without_the_coupling_eV": 1.97, "r²SCAN_gap_with_the_coupling_eV": 1.86, "valence_top_at": "L", "conduction_bottom_at": "L", "valence_spin_splitting_meV": 0, "valence_spin_splitting_coefficient_α_eV_Å": 0, "conduction_spin_splitting_meV": 0, "conduction_spin_splitting_coefficient_α_eV_Å": 0}, "ground_state": {"method": "r²SCAN", "program": "dft", "energy_above_hull_meV_per_atom": 0, "magnetic_order": "none"}, "notes_on_the_results": {"notes": ["Without the coupling, neither edge is a threefold level that lies clear of the other bands, so no split-off energy is given."]}, "run_times": {"this_property": ["r²SCAN+SOC single point with band energies (15 atoms, 48 k-points, with a search for the band edges over many further k-points): 14 s on 16 vCPUs (Intel Xeon)."]}}